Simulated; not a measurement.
{"formula": "Sc3Pd2Ga", "space_group": "P4/mmm", "property": "orbital make-up of the electronic states", "method": {"name": "r²SCAN, with Löwdin's projections of the states", "program": "our DFT code", "known_error": "In our tests on 61 crystals, our DFT code and VASP agreed within 0.05 eV on a centre and 1 point on a share nine times in ten, but another choice of orbitals often changes a share by 10 to 60% of itself, and typically moves a centre by 0.1 eV, or by 0.3 for an early metal's d and 0.7 for a metal's p."}, "notes": ["Our DFT code projects the states on free atoms' orbitals, made orthogonal by Löwdin's method, and our own script averages over energy, so counts and shares are approximate.", "A shell's centre is the mean energy of the middle 80% of its filled states, over all its element's atoms, and its marks are the means around their 10% and 90% points. Its count includes its share of the bonds, so a formally empty shell has one too.", "Energies are from the Fermi level, and states are counted down to −12 eV, or −17 for Sc 3d, Ga 4s and Ga 4p. A shell may have gaps between its marks, so its centre is a mean and needn't be a level. Weight in a distant band can pull a mark far out, and the centre too.", "Densities of states are of both spins, and are converged to about 5%, except beside narrow peaks and in dips. Those at the Fermi level are averaged over about 0.1 eV, so beside a steep edge they take in its tail.", "The rest of the states lies in shells that aren't named, such as most elements' outer s, or in no orbital, as between the atoms. Most metals' empty p shells aren't projected on, so their neighbours' counts and shares take in part of that weight.", "The d shell of Sc is wide enough to take in part of the neighbours' states, so its weight in the filled states and at the Fermi level can be too high."], "values": {"filled_shells": {"Sc 3d": {"electrons_per_atom": 1.8, "centre_eV": -2.25, "lower_mark_eV": -4.7, "upper_mark_eV": -0.3}, "Pd 4d": {"electrons_per_atom": 9.3, "centre_eV": -3.67, "lower_mark_eV": -4.5, "upper_mark_eV": -2.6}, "Ga 4s": {"electrons_per_atom": 1.3, "centre_eV": -6.55, "lower_mark_eV": -8.4, "upper_mark_eV": -2.9}, "Ga 4p": {"electrons_per_atom": 2.5, "centre_eV": -2.46, "lower_mark_eV": -5.7, "upper_mark_eV": -0.6}}, "states_at_the_fermi_level_per_eV_per_atom": 0.63, "mean_states_per_eV_per_atom_in_ranges_from_the_fermi_level": {"−1.5 to 0 eV": 0.5, "−0.3 to 0 eV": 0.61, "0 to 0.3 eV": 0.58, "0 to 1.5 eV": 1.05}, "shares_at_the_fermi_level_percent": {"Sc 3d": 58, "Pd 4d": 13, "Ga 4p": 10, "Ga 4s": 1, "the rest": 18}, "states_at_the_fermi_level_per_eV_per_atom_of_its_element": {"Sc 3d": 0.73, "Pd 4d": 0.25, "Ga 4s": 0.031, "Ga 4p": 0.38}}, "structure": {"cell": {"a": 3.298, "c": 10.03}, "sites": [["Sc", "1a", 0, 0, 0], ["Sc", "2g", 0, 0, 0.3275], ["Pd", "2h", 0.5, 0.5, 0.1683], ["Ga", "1d", 0.5, 0.5, 0.5]], "relaxed_in": "r²SCAN", "starting_structure": "a calculated one from the Alexandria database"}, "ground_state": {"method": "r²SCAN", "program": "our DFT code", "energy_above_hull_meV_per_atom": 4, "magnetic_order": "none"}, "notes_on_the_results": {"notes": ["Within 1.5 eV of the Fermi level the density of states, per eV and atom and averaged over about 0.1 eV, is highest (1.50) at +1.05 eV. Within 1.5 eV of the Fermi level it is lowest (0.41) at −1.10 eV."]}, "run_times": {"this_property": ["Our DFT code, r²SCAN single point with density of states (6 atoms, 484 k-points, 2,800-point k-mesh for the density of states): 33 s on 4 vCPUs (AMD EPYC)."]}}